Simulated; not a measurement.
{"formula": "Na2Ti3O7", "space_group": "P2_1/m", "property": "the electronic and static permittivities, Born charges and optical vibrations at Γ", "method": {"name": "the dielectric response, starting from the crystal as relaxed in LDA", "program": "our DFT code", "run_in": "LDA", "as_run": ["Our DFT code calculated the response to a field and the vibrations at Γ by perturbation theory in LDA, for the relaxed crystal."], "by_quantity": ["birefringence: LDA, of the electrons alone, at long wavelengths; in size", "refractive index: LDA, of the electrons alone, at long wavelengths"], "in_general": "Perturbation theory gives the electronic permittivity and, except in most magnets, the Born charges. Where it can't take the ground state's functional, another stands in. Harmonic vibrations give the ions' part. Against measurements, r²SCAN's electronic permittivity was typically 5% off (HSE06's 2%), at worst 31% high or 66% low, and the top frequency 3%. Across 120 crystals, r²SCAN's static permittivity was typically 4% off below 20, and 21% above. Our DFT code gives the electrons' response and force constants. A repeat uses VASP. Our own scripts take slopes where runs give only forces or Berry phases, impose symmetry and sum rules, find the modes, and apply Gonze and Lee's formulas."}, "notes": ["Our DFT code calculated the response to a field and the vibrations at Γ by perturbation theory in LDA, for the relaxed crystal."], "structure": {"cell": {"a": 8.403, "b": 3.746, "c": 9.004, "beta": 101.79}, "sites": [["Na", "2e", -0.0031, 0.25, 0.1595], ["Na", "2e", 0.1827, 0.25, 0.5826], ["Ti", "2e", 0.5301, 0.25, 0.2801], ["Ti", "2e", 0.6474, 0.25, 0.9853], ["Ti", "2e", 0.7516, 0.25, 0.6783], ["O", "2e", 0.3009, 0.25, 0.3157], ["O", "2e", 0.4142, 0.25, 0.043], ["O", "2e", 0.5161, 0.25, 0.7546], ["O", "2e", 0.6486, 0.25, 0.4648], ["O", "2e", 0.7197, 0.25, 0.1894], ["O", "2e", 0.8283, 0.25, 0.9094], ["O", "2e", 0.9484, 0.25, 0.6533]], "relaxed_in": "LDA", "starting_structure": "a measured one from the Crystallography Open Database"}, "values": {"electronic_permittivity": 4.58, "static_permittivity": 25.0, "refractive_index": 2.141, "birefringence": 0.295, "lowest_optical_vibration_at_Γ_in_cm⁻¹": 70, "highest_vibration_at_Γ_without_the_longitudinal_shift_in_cm⁻¹": 913, "highest_vibration_at_Γ_with_the_longitudinal_shift_in_cm⁻¹": 958}, "notes_on_the_results": {"notes": ["Electronic permittivity ε∞, with the ions held: 4.87 along b, and from 3.82 to 5.06 in the plane of a and c, with a mean of 4.58. Well below the gap and above the vibrations, the mean gives a refractive index of 2.141, and the birefringence is 0.295.", "Born charges in e, as means over directions, with their range over an element's sites: Na +1.19 to +1.20, Ti +4.58 to +5.01, O −2.69 to −1.96.", "Static permittivity, with the ions free and the cell held: 23.5 along b, and from 9.13 to 42.3 in the plane of a and c, with a mean of 25.0. Of the 20.4 that the ions add to the mean, 5.38 comes from the vibration at 71 cm⁻¹ (kinetic energy 87% Na), 2.23 from that at 457 cm⁻¹ (86% O and 14% Ti) and 1.89 from that at 283 cm⁻¹ (53% Ti and 43% O). The polar vibrations' mean frequency, weighted by what each adds and taken over inverse squares, is 123 cm⁻¹.", "Optical vibrations at Γ, without the longitudinal shift, run from 70 to 913 cm⁻¹, and number 69. The lowest one's kinetic energy is 91% Na, and the highest one's 83% O and 17% Ti. With the field that a long polar wave brings, the highest frequency in any direction is 958 cm⁻¹."]}, "run_times": {"this_calculation": ["Our DFT code, LDA DFPT Γ-point phonons, permittivity and Born charges with their ground state (24 atoms, 36 k-points, 128-point k-mesh for the field's response in a reduced basis): 4.5 min on 16 vCPUs (AMD EPYC)."]}}